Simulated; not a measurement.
{"formula": "MgHf2Zn3", "space_group": "P4/mmm", "property": "optical response and colour of a metal", "method": {"name": "r²SCAN", "program": "dft", "known_error": "In our tests on 21 metals, its reflectance near 633 nm missed the measured one by 4 percentage points in the median, but by 19 to 28 in copper, TiN and AuAl₂, and in an earlier test by 38 in VN."}, "notes": ["The spectrum is that of independent particles, without local fields or spin–orbit coupling. The free electrons' damping isn't calculated, but taken as 0.1 eV. The transitions between bands are smeared by 0.1 eV, and their lifetimes, which would smooth peaks and dips, are left out.", "A reflectance is a flat surface's at normal incidence, and the colour is that of its mirror reflection in daylight. They and ε are means over polarisations. The film is free-standing and has that mean ε, and the sunlight is AM1.5G. The sphere is far smaller than the wavelength, and a value for a range is a mean over photon energy. The dip is the lowest clear local minimum from 390 to 750 nm, and its place is only rough.", "The lowest plasmon is taken as the first energy at which ε₁ rises through zero with an ε₂ under 2, or under 5 if that zero is sharp. The strongest peak of energy loss can lie far higher. Over 8 eV ε₁ often grazes zero, so the plasmon can be many eV wide, and another zero could have counted. Its energy hasn't been tested against measurement."], "values": {"unscreened_plasma_energy_of_free_electrons_eV": 4.62, "least_unscreened_plasma_energy_over_polarisations_eV": 3.85, "polarisation_of_plasmon_and_onset": "across c", "lowest_plasmon_eV": 14.46, "interband_onset_eV": null, "reflectance_percent": {"450 nm": 48, "550 nm": 50, "633 nm": 53, "650 nm": 53}, "permittivity_at_633_nm": {"ε1": -0.91, "ε2": 17}, "dip_in_reflectance": {"wavelength_nm": 460, "reflectance_percent": 48}, "interband_ε2": {"0.5 eV": 59, "0.75 eV": 50, "1 eV": 30, "1.25 eV": 26, "1.5 eV": 22, "2 eV": 17, "3 eV": 17, "5 eV": 6.3}, "plasmonic_quality_−ε1/ε2_at_633_nm": 0.05, "colour_CIELAB": {"L*": 76, "a*": 1, "b*": 2, "C*": 2}, "sunlight_absorbed_by_an_opaque_piece_percent": 40, "daylight_through_a_10_nm_film_percent": 26, "width_of_hyperbolic_range_eV": 0.0, "absorption_of_a_small_sphere_in_water_um2_per_um3": {"400 to 700 nm": 15, "700 to 1350 nm": 5.9}, "mean_interband_ε2_from_800_to_2500_nm": 36}, "structure": {"cell": {"a": 3.06, "c": 11.201}, "sites": [["Mg", "1a", 0, 0, 0], ["Hf", "2g", 0, 0, 0.3301], ["Zn", "1d", 0.5, 0.5, 0.5], ["Zn", "2h", 0.5, 0.5, 0.161]], "relaxed_in": "r²SCAN", "starting_structure": "a calculated one from the Alexandria database"}, "ground_state": {"method": "r²SCAN", "program": "dft", "energy_above_hull_meV_per_atom": 57, "magnetic_order": "none"}, "notes_on_the_results": {"notes": ["The free electrons' plasma energy is 4.62 eV (5.0 across c and 3.9 along c). The plasmon is given for light polarised across c, where the crystal conducts best. That polarisation's ε₁ first rises through zero at 2.35 eV, but with an ε₂ of 15 that is too damped to count as a plasmon. The lowest zero that is sharp, or has little loss, is the plasmon at 14.46 eV.", "Up to 8 eV, the mean ε₂ of the transitions between bands has a local peak of 20 at 3.2 eV. For light polarised across c, the ε₂ of the transitions between bands is already over 1 at 0.3 eV, the lowest energy that is looked at, so no onset is given. A clear window, in which it stays under 1 just above the plasmon, is looked for only where the plasmon lies under 5 eV.", "At 633 nm, by axis, ε is −3.2 + 17i across c and 3.7 + 17i along c. Depending on the polarisation, it reflects 55% across c and 48% along c, a contrast of 8 points by the unrounded values.", "The absorption of a small sphere of it in water has no strong, clear peak between 0.5 and 5 eV, but rises to 77 μm² per μm³ by 5 eV. The sphere's plasmon needs ε₁ near −3.5 and a small ε₂.", "From 1.77 eV to 2.35 eV, ε₁ is negative for one polarisation and positive for another, and that is the widest of several such stretches. But to count as hyperbolic it has to be larger in size than ε₂ in both, and no such range is 0.05 eV wide. Within that stretch it comes nearest at 1.93 eV, where ε is −3.6 + 17i across c and 3.4 + 16i along c."]}, "run_times": {"this_property": ["r²SCAN single point with independent-particle optics (6 atoms, 588 k-points, 147-point k-mesh for the optics, 93 bands, k·p interpolation between the k-points): 48 s on 4 vCPUs (AMD EPYC)."]}}